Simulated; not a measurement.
{"formula": "KNaRuF6", "space_group": "P-31c", "property": "effective masses", "method": {"name": "r²SCAN without spin–orbit coupling or phonons, as the bare bands' conductivity masses, averaged over each edge's carriers at 300 K", "program": "The DFT code and BoltzTraP2 26.3.1"}, "notes": ["A carrier's mass is the harmonic mean over directions.", "The distance to the next band is the least at one k-point, among the states within 0.1 eV of the edge.", "The masses are averaged over magnetic domains.", "A density-of-states mass is that of one band with both spins which would hold as many carriers.", "The moments are held in their order, which a real crystal may have lost at 300 K. Another order, even of nearly the same energy, can halve or double a heavy mass.", "Values are capped at 50 mₑ. A heavier mass is only rough, and the interpolation's noise can make it far too light.", "The remaining notes are on the crystal's structure and ground state.", "r²SCAN can choose the wrong magnetic order, or give one to a crystal that really has none."], "caution": "Some of these results are doubtful; see the notes after them.", "structure": {"cell": {"a": 5.656, "c": 10.941}, "sites": [["K", "2b", 0, 0, 0], ["Na", "2c", "1/3", "2/3", 0.25], ["Ru", "2d", "2/3", "1/3", 0.25], ["F", "12i", 0.0487, 0.391, 0.6496]], "relaxed_in": "r²SCAN", "starting_structure": "a calculated one from the Alexandria database"}, "values": {"electron_mass_mₑ": 47, "electron_masses_by_direction_mₑ": {"in the ab plane": 34, "along c": "over 50"}, "electron_density_of_states_mass_mₑ": 15, "effective_density_of_conduction_states_at_300_K_per_cm3": 1.4e+21, "conduction_bottom_at": "M", "distance_to_the_next_conduction_band_of_its_spin_eV": 0.0, "distance_to_the_conduction_bottom_of_the_other_spin_eV": 1.91, "hole_mass_mₑ": "over 50", "hole_masses_by_direction_mₑ": {"in the ab plane": 44, "along c": "over 50"}, "hole_density_of_states_mass_mₑ": 16, "effective_density_of_valence_states_at_300_K_per_cm3": 1.5e+21, "valence_top_at": "M", "distance_to_the_next_valence_band_of_its_spin_eV": 0.0, "distance_to_the_valence_top_of_the_other_spin_eV": 0.72}, "ground_state": {"method": "r²SCAN", "program": "dft", "energy_above_hull_meV_per_atom": 21, "magnetic_order": "ferromagnetic", "kind_of_order_is_decided_in_this_method": false}, "notes_on_the_results": {"notes": ["Electrons, whose edge lies at M: 34.2 mₑ in the ab plane and 190 along c, with a harmonic mean of 47.0. Their density-of-states mass, that of one band with both spins which would hold as many carriers as all their valleys do, is 14.6 mₑ. At the edge's own wavevector, the next band of its spin lies 0.02 eV higher. Among the states within 0.1 eV of the edge, that vertical distance falls to zero. The other spin's edge lies about 1.91 eV higher.", "Holes, whose edge lies at M: 44.5 mₑ in the ab plane and 140 along c, with a harmonic mean of 57. Their density-of-states mass, that of one band with both spins which would hold as many carriers as all their valleys do, is 15.6 mₑ. At the edge's own wavevector, the next band of its spin lies 0.03 eV lower. Among the states within 0.1 eV of the edge, that vertical distance falls to zero. The other spin's edge lies about 0.72 eV lower.", "The gap of these bands, 0.66 eV, is well under HSE06's, 2.49, so their edges may be other states than the real ones, or have other shapes.", "A check of the slopes at some points suggests that the interpolation makes the electrons about 9% too heavy.", "A check of the slopes at some points suggests that the interpolation makes the holes about 11% too heavy.", "The remaining notes are on the crystal's structure and ground state.", "The magnetic order is undecided, since the lowest states are too close to rank with confidence.", "A distortion to a lower symmetry strains the crystal by up to 0.8% and shifts atoms by up to 0.03 Å, which is averaged out in the structure that is given.", "Without a U, the gap in r²SCAN of a compound with moments on an open d shell can be several times too narrow.", "The ground state leaves out spin–orbit coupling, which is strong on Ru, and can change or remove the moments, and with them the order and any gap."], "on_the_method": {"known_error": "We have no test on magnets or on bands as narrow as its electrons' and holes', whose masses depend strongly on the functional, and whose real carriers often hop as small polarons."}}, "run_times": {"this_property": ["r²SCAN single point with band energies, 4 runs (18 atoms, 147 k-points, spin-polarised): from 19 s (bands at 55 k-points) to 47 s (bands at 320 k-points) on 16 vCPUs, summing to 2.1 min.", "BoltzTraP2, band interpolation and Boltzmann transport (18 atoms, 6 bands, 55 irreducible k-points): 4 s on 4 vCPUs (Intel Xeon).", "Together these used 34 vCPU-minutes."]}}